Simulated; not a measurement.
{"formula": "Ca6Mg3In", "space_group": "P2_1/m", "property": "Bader charges", "method": {"name": "r²SCAN, with Bader's analysis of the density", "program": "our DFT code", "known_error": "In our tests on over 100 crystals, our DFT code's and VASP's mean charges of an element differed by 0.01 e in the median, and by about 0.3 e at most, in perchlorates, where our DFT code's match a calculation with all the electrons."}, "notes": ["Sites are numbered by element in the order of the structure's list, and are given only where an element's atoms differ by 0.05 e or more.", "A Bader charge is not an oxidation state: in a salt it's usually smaller, and in an alloy it also counts how the atoms share the space.", "Our own script averages the atoms' charges, and gives any maximum of the density on a bond between two like atoms of a non-metal or metalloid to those atoms.", "Electrons between the atoms, as in an electride, count as an atom's unless the density has a maximum there."], "structure": {"cell": {"a": 9.819, "b": 5.674, "c": 12.235, "beta": 107.53}, "sites": [["Ca", "2e", 0.027, 0.25, 0.405], ["Ca", "2e", 0.2727, 0.25, 0.9952], ["Ca", "2e", 0.3496, 0.25, 0.3069], ["Ca", "2e", 0.4207, 0.25, 0.6147], ["Ca", "2e", 0.6439, 0.25, 0.1799], ["Ca", "2e", 0.8653, 0.25, 0.8212], ["Mg", "2e", 0.1335, 0.25, 0.7089], ["Mg", "2e", 0.7402, 0.25, 0.5187], ["Mg", "2e", 0.9478, 0.25, 0.1076], ["In", "2e", 0.5705, 0.25, 0.8838]], "relaxed_in": "r²SCAN", "starting_structure": "a calculated one from the Alexandria database"}, "values": {"mean_charges_e": {"Ca": 1.17, "Mg": -1.5, "In": -2.56}, "charges_of_unlike_sites_e": {"Ca1": 1.18, "Ca2": 1.25, "Ca3": 1.04, "Ca4": 1.15, "Ca5": 1.24, "Ca6": 1.17, "Mg1": -1.28, "Mg2": -1.96, "Mg3": -1.25}, "mean_basin_volumes_Å3": {"Ca": 19.1, "Mg": 50.2, "In": 60.1}}, "ground_state": {"method": "r²SCAN", "program": "our DFT code", "energy_above_hull_meV_per_atom": 52, "magnetic_order": "none"}, "run_times": {"this_property": ["Our DFT code, r²SCAN single point with Bader charges (20 atoms, 144 k-points): 47 s on 16 vCPUs (Intel Xeon)."]}}